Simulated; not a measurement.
{"formula": "HfZrCN", "space_group": "R3m", "property": "relaxed structure and formation energy", "method": {"name": "r²SCAN", "program": "dft", "known_error": "On compounds other than oxides and halides in our tests, it missed measured formation enthalpies by 0.06 eV per atom and volumes by 1.6% on average. Its competing phases and elements may have used one too. Put on one zero, their energies agreed within 0.13 meV per atom in nine of ten, but about one magnetic run in fifty ended in another state."}, "notes": ["A learned potential took the relaxation's first steps, and DFT finished it. No distortion of lower symmetry was looked for, except any that an order of spins or orbitals brings, so the crystal may be unstable against one.", "The values with spin–orbit coupling rest on a further run, with no atom moved. All the others leave it out.", "The hull is built from a list of measured and predicted phases of these elements, in the same method. Most of those were relaxed by a learned potential and then loosely by DFT, which in a few left the potential's cell as it was.", "In our tests the cohesive energies of 22 transition metals missed by 0.4 eV per atom on average, and a compound carries its elements' errors in proportion.", "The states at the Fermi level are averaged over about 0.1 eV.", "Our list of phases has no other structure of this formula, so none was compared.", "The relaxed crystal is itself among the listed phases, one from the Materials Project."], "values": {"formation_energy_eV_per_atom": -1.544, "energy_above_hull_meV_per_atom": 8, "cohesive_energy_eV_per_atom": 7.66, "band_gap_eV": 0.0, "states_at_fermi_level_per_eV_per_atom": 0.23, "unenhanced_sommerfeld_coefficient_mJ_per_K2_per_mol_of_atoms": 0.55, "density_g_per_cm3": 9.97, "volume_Å3_per_atom": 12.32, "magnetic_order": "none", "formation_energy_with_spin_orbit_eV_per_atom": -1.542, "band_gap_with_spin_orbit_eV": 0.0, "states_at_fermi_level_with_spin_orbit_per_eV_per_atom": 0.24, "dimensions_of_bonding": 3, "is_polar": true, "nearest_neighbours_Å": {"Hf–C": 2.28, "Hf–N": 2.3, "Zr–C": 2.31}, "neighbours": {"Hf": "3 C at 2.28 Å, 3 N at 2.30 Å, 6 Zr (3 at 3.24 and 3 at 3.30 Å) and 6 Hf at 3.26 Å [HfC₃N₃ octahedron]", "Zr": "3 C at 2.31 Å, 3 N at 2.34 Å, 6 Hf (3 at 3.24 and 3 at 3.30 Å) and 6 Zr at 3.26 Å [ZrC₃N₃ octahedron]", "C": "3 Hf at 2.28 Å and 3 Zr at 2.31 Å", "N": "3 Hf at 2.30 Å and 3 Zr at 2.34 Å"}, "lowest_mixture_of_other_formulas": [{"formula": "Hf3C2N", "space_group": "Immm", "share_of_atoms": 0.5, "formation_energy_eV_per_atom": -1.428, "structure_is_from": "Alexandria"}, {"formula": "Zr3CN2", "space_group": "Immm", "share_of_atoms": 0.5, "formation_energy_eV_per_atom": -1.675, "structure_is_from": "Alexandria"}], "energy_above_that_mixture_meV_per_atom": 8}, "structure": {"cell": {"a": 3.264, "c": 16.015}, "sites": [["Hf", "3a", 0, 0, 0], ["Zr", "3a", 0, 0, 0.4977], ["C", "3a", 0, 0, 0.7473], ["N", "3a", 0, 0, 0.2506]], "relaxed_in": "r²SCAN", "before_relaxation": {"source": "a calculated one from the Materials Project", "space_group": "R3m", "cell": {"a": 3.275, "c": 16.085}, "sites": [["Hf", "3a", 0, 0, 0], ["Zr", "3a", 0, 0, 0.4977], ["C", "3a", 0, 0, 0.747], ["N", "3a", 0, 0, 0.2514]]}}, "notes_on_the_results": {"notes": ["Through its 3 C and 3 N, Hf shares edges with 6 Hf and 6 Zr, and corners with 6 Zr. Through its 3 C and 3 N, Zr shares edges with 6 Hf and 6 Zr, and corners with 6 Hf.", "The formation energy is relative to hcp Hf, ω-Zr (lower in r²SCAN than its usual form), graphite and N₂ molecules.", "No lower state came from starting with parallel spins."]}, "run_times": {"relaxation_and_ground_state": ["The learned potential PET-MAD, first guess at the structure, which DFT may not use (4 atoms): 10 s on 4 vCPUs (Intel Xeon).", "r²SCAN single point, 4 runs (4 atoms): from 8 s (196 k-points, spin-polarised) to 11 s (864 k-points, spin-polarised, light settings) on 4 vCPUs (AMD EPYC), summing to 39 s.", "r²SCAN relaxation (4 atoms, 864 k-points, 6 steps): 16 s on 4 vCPUs (AMD EPYC).", "r²SCAN relaxation (4 atoms, 4,000 k-points, 5 steps): 14 s on 16 vCPUs (AMD EPYC).", "r²SCAN single point with band energies (4 atoms, 864 k-points, bands at 396 k-points): 16 s on 4 vCPUs (AMD EPYC).", "r²SCAN single point with density of states (4 atoms, 2,916 k-points): 18 s on 4 vCPUs (AMD EPYC).", "r²SCAN+SOC single point with density of states (4 atoms, 2,916 k-points): 12 s on 16 vCPUs (AMD EPYC).", "Together these used 14 vCPU-minutes."]}}